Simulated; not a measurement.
{"formula": "HfZr2TiCu2", "space_group": "P4mm", "property": "Bader charges", "method": {"name": "r²SCAN, with Bader's analysis of the density", "program": "our DFT code", "known_error": "In our tests on over 100 crystals, our DFT code's and VASP's mean charges of an element differed by 0.01 e in the median, and by about 0.3 e at most, in perchlorates, where our DFT code's match a calculation with all the electrons."}, "notes": ["A Bader charge is not an oxidation state: in a salt it's usually smaller, and in an alloy it also counts how the atoms share the space.", "Our own script averages the atoms' charges, and gives any maximum of the density on a bond between two like atoms of a non-metal or metalloid to those atoms.", "Electrons between the atoms, as in an electride, count as an atom's unless the density has a maximum there.", "The values leave out spin–orbit coupling."], "structure": {"cell": {"a": 3.134, "c": 11.024}, "sites": [["Hf", "1a", 0, 0, 0], ["Zr", "1a", 0, 0, 0.3203], ["Zr", "1b", 0.5, 0.5, 0.5231], ["Ti", "1b", 0.5, 0.5, 0.8257], ["Cu", "1a", 0, 0, 0.6952], ["Cu", "1b", 0.5, 0.5, 0.154]], "relaxed_in": "r²SCAN", "starting_structure": "a calculated one, made by putting other elements into a structure from the Materials Project or the Crystallography Open Database and relaxing it with the learned potential PET-OMat"}, "values": {"mean_charges_e": {"Hf": 0.39, "Zr": 0.68, "Ti": 0.92, "Cu": -1.24}, "mean_basin_volumes_Å3": {"Hf": 19.1, "Zr": 18.7, "Ti": 12.6, "Cu": 19.1}, "electrons_outside_the_atoms_per_formula_unit": 0.2}, "ground_state": {"method": "r²SCAN", "program": "our DFT code", "energy_above_hull_meV_per_atom": 13, "magnetic_order": "none"}, "notes_on_the_results": {"notes": ["The density has maxima away from the nuclei, whose 0.20 electrons per formula unit belong to no atom."]}, "run_times": {"this_property": ["Our DFT code, r²SCAN single point with Bader charges (6 atoms, 768 k-points): 41 s on 4 vCPUs (AMD EPYC)."]}}